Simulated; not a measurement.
{"formula": "Rb2MnF6", "space_group": "P6_3mc", "property": "lattice thermal conductivity", "of": {"temperature_K": 600}, "method": {"name": "the phonons' Boltzmann equation with three-phonon, four-phonon and isotope scattering but none by spins, and wave-like tunnelling between branches, on forces from r²SCAN+U", "program": "The DFT code, phono3py 4.13 and FourPhonon 1.3, with our own scripts for the force constants", "known_error": "In our tests near 300 K, some in PBEsol, crystals that were too anharmonic for this method or had imaginary modes came out at 0.3 to 4 times the measured value."}, "notes": ["The forces are those of the ferromagnetic state that was calculated, at 0 K. Heat that the spins carry is left out, and so is their scattering of phonons. That scattering would lower the lattice's part, above all where the spins are disordered. In our test at 300 K, MnF₂, MnO and MnTe, and NiO and Fe₂O₃ with a U, came out at 0.7 to 1.4 times their measured conductivities, but Cr₂O₃ at 3.4 times.", "An element's sites are numbered in the order in which the structure lists them.", "Wavevectors q are in the reciprocal axes of the conventional cell.", "The remaining notes are on the crystal's structure and ground state.", "In our tests on five chlorides and bromides, the gap in r²SCAN with a U was up to 1.5 eV too narrow. We have tested no fluoride, whose gap may be several eV too narrow.", "r²SCAN+U can choose the wrong magnetic order, or give one to a crystal that really has none."], "caution": "Some of these results are doubtful; see the notes after them.", "values": {"conductivity_W_per_m_K": null}, "structure": {"cell": {"a": 5.91, "c": 9.6}, "sites": [["Rb", "2a", 0, 0, 0], ["Rb", "2b", "1/3", "2/3", 0.2257], ["Mn", "2b", "1/3", "2/3", 0.8437], ["F", "6c", 0.1857, 0.8143, 0.7387], ["F", "6c", 0.477, 0.523, 0.9543]], "relaxed_in": "r²SCAN+U (U = 1.7 eV on Mn)", "starting_structure": "a measured one from the Crystallography Open Database"}, "ground_state": {"method": "r²SCAN+U", "program": "dft", "energy_above_hull_meV_per_atom": 0, "magnetic_order": "ferromagnetic", "kind_of_order_is_decided_in_this_method": false}, "notes_on_the_results": {"notes": ["The conductivity isn't settled, since at 600 K the calculated widths of its phonons are on average 19.2% of their frequencies, counting none as over 100%, and we trust this perturbation theory only up to 8%. Without four-phonon scattering, whose calculated rates are unsure once they are so high, the mean width would be 3.3%. The fitted force constants give no imaginary phonon.", "The solution itself came to 0.55 W/(m K), as a mean over directions. That and the figures below may be far off, and count as no values. In our tests, crystals that were too anharmonic mostly came out at 0.4 to 0.9 times their measured conductivities, but CuI at 4 times. The force constants were fitted to the forces in 78 randomly displaced supercells, with Born charges found by perturbation theory with PBEsol+U, on the crystal as relaxed in that, with a U of 3.9 eV on Mn.", "By direction, the solution came to 0.58 W/(m K) in the plane of a and b, and 0.49 along c.", "The heat capacity is 2.45 MJ/(m³ K). In displacements as large as classical thermal motion's, the cubic forces are 28% of the harmonic ones. The strongest bonds set that figure, which says little of a loosely held atom. Over all the modes, most of which carry little heat, the phonons' widths are on average 19.2% of their frequencies, and would be 3.3% without four-phonon scattering. Four-phonon collisions make 33% of the scattering of those that carry the heat.", "Half of the heat is carried by phonons below 39 cm⁻¹, and nine tenths below 86, in a spectrum that reaches 665 and whose widest gap runs from 341 to 496. Half is carried by free paths of over 2.7 nm, in modes that hold 1.1% of the heat capacity. Half is carried by phonons that are faster than 1.7 km/s, and half by those that live longer than 1.5 ps. These medians follow whichever modes still carry the heat, so more scattering can raise them.", "By frequency, in steps of 50 cm⁻¹ from zero, the shares of the heat are 71, 20, 3, 0, 0, 0 and 1%, with 4% above 350. By branch, counted from the lowest at each wavevector, the first 6 carry 19, 23, 26, 8, 7 and 2%, and the other 48 together 15%.", "These are the 8 modes with the largest shares of the heat on this mesh of 405 wavevectors, each with its number of equivalent wavevectors, its frequency, speed and lifetime, and their joint share: branch 3 at q = (1/9, 0, 0), ×6, 24 cm⁻¹, 3.3 km/s, 4.2 ps, 7.1%; branch 3 at q = (1/9, 0, 1/5), ×12, 32 cm⁻¹, 3.1 km/s, 2.6 ps, 6.6%; branch 1 at q = (1/9, 0, 1/5), ×12, 18 cm⁻¹, 1.7 km/s, 4.0 ps, 3.2%; branch 2 at q = (1/9, 0, 0), ×6, 13 cm⁻¹, 1.8 km/s, 5.5 ps, 2.8%; branch 2 at q = (1/9, 0, 1/5), ×12, 18 cm⁻¹, 1.8 km/s, 3.2 ps, 2.6%; branch 1 at q = (1/9, 0, 0), ×6, 13 cm⁻¹, 1.8 km/s, 4.5 ps, 2.1%; branch 3 at q = (1/9, 1/9, 0), ×6, 41 cm⁻¹, 3.0 km/s, 2.0 ps, 2.0%; branch 5 at q = (1/9, 0, 2/5), ×12, 47 cm⁻¹, 2.7 km/s, 1.3 ps, 2.0%. The modes nearest Γ also stand for the longer waves that the mesh misses, so their shares, and those of the lowest frequencies, depend on the mesh. The four-phonon rates are sampled at random, so the lifetime and share of a mode that is scattered mostly that way can be far off.", "It would be 53% higher without four-phonon scattering, the same with one isotope of each element, and the same by relaxation times. Tunnelling between modes gives 55% of it, or 0.30 W/(m K), which is left out of the shares of the heat above. Our own correction for the longest sound waves, which phono3py's mesh samples poorly, gives 6% of the conductivity. In grains of 100 nm, whose walls scatter every phonon, it is 0.54 W/(m K), or 98% as much. That includes 0.30 W/(m K) of tunnelling, which was calculated again with the walls' scattering added to the modes' widths. Of the heat in those grains, tunnelling aside, half is carried below 41 cm⁻¹ and nine tenths below 89, and the lowest three branches carry 67%. With tunnelling, the conductivity within such a grain is 0.57 W/(m K) along a, 0.57 along b and 0.48 along c. Tunnelling isn't calculated again for the mean values without four-phonon scattering and with one isotope of each element, but is held at 0.30 W/(m K).", "By the fitted force constants, the lowest optical mode at Γ is 47 cm⁻¹, moving the atoms mostly perpendicular to c, with 44% of its kinetic energy on Rb (27% on Rb2 and 17% on Rb1), 38% on F (22% on F1 and 15% on F2) and 18% on Mn; and the lowest mode of the waves that double the cell, at A, is 29 cm⁻¹, moving the atoms mostly perpendicular to c, with 50% of its kinetic energy on Rb (25% on Rb2 and 25% on Rb1), 34% on F (18% on F1 and 16% on F2) and 16% on Mn. Under 40 cm⁻¹ the fit can be off by tens of cm⁻¹, and can hide a weak instability. A mode can be low because its atoms are heavy, so these shares needn't show which atom is held most loosely.", "At 600 K its phonons are strongly damped. Heat then also shifts their frequencies, which is left out, and can change the value by a third or more.", "A separate calculation of its harmonic spectrum, by frozen waves, found no imaginary mode at its own wavevectors.", "The remaining notes are on the crystal's structure and ground state.", "The magnetic order is undecided, since the lowest states are too close to rank with confidence."]}, "run_times": {"this_property": ["Drawing of randomly displaced supercells: 2 s on 4 vCPUs (Intel Xeon).", "r²SCAN+U single point, 82 runs (spin-polarised): from 10 s (54 atoms, 6 k-points) to 51 s (90 atoms, 6 k-points) on 16 vCPUs, summing to 35 min.", "PBEsol+U single point, 2 runs (18 atoms, spin-polarised): 14 s (48 k-points) and 30 s (196 k-points) on 4 vCPUs (AMD EPYC).", "PBEsol+U relaxation (18 atoms, 48 k-points, spin-polarised, 5 steps): 18 s on 4 vCPUs (AMD EPYC).", "PBEsol+U single point with band energies, 2 runs (18 atoms, 196 k-points, spin-polarised): 10 s (bands at 24 k-points) and 17 s (bands at 50 k-points) on 16 vCPUs (AMD EPYC).", "PBEsol+U DFPT permittivity and Born charges with their ground state (18 atoms, 48 k-points, further k-points of its own for the field's response, spin-polarised): 25 s on 16 vCPUs (AMD EPYC).", "phono3py and FourPhonon, phonon Boltzmann transport with three-phonon scattering and randomly sampled four-phonon processes, after a fit of force constants to given forces (18 atoms, 405 three-phonon q-points): 2.9 min on 16 vCPUs (AMD EPYC).", "Together these used 10 vCPU-hours."]}}